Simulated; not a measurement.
{"material": "amorphous Sn₂₉Al₂₅In₂₄Ga₂₂ oxide", "nominal_atomic_percent": {"Al": 9.45, "Ga": 8.32, "In": 9.07, "O": 62.19, "Sn": 10.96}, "how_its_cells_were_made": "The learned potential PET-MAD-S 1.6 cooled 6 melts of about 100 atoms (starting temperature 3700 to 4300 K) at 82 to 95 K/ps, with its pressure corrected to DFT's, to 45% of their starting temperature, and then to 300 K in a few ps. VASP, in r²SCAN+rVV10 without spin, then relaxed each glass's atoms and volume at 0 K. Springs kept the hot anions from pairing. So fast a quench leaves more disorder than a real glass has, and the composition may really crystallise or unmix.", "cell": "Number 2 of 6. One cell's values scatter about the glass's.", "atoms_in_the_cell": {"Al": 10, "Ga": 9, "In": 9, "O": 64, "Sn": 11}, "structure": {"method": "A learned potential's quench, last relaxed in r²SCAN+rVV10 by our DFT code.", "cubic_cell_side_angstrom": 10.634, "positions_angstrom": {"Al": [[6.17, 0.46, 7.14], [1.84, 4.97, 2.14], [5.99, 3.23, 8.91], [8.31, 8.29, 5.38], [9.95, 6.46, 3.27], [9.54, 8.9, 0.64], [9.46, 3.76, 1.65], [5.57, 10.42, 3.84], [3.17, 0.4, 2.08], [0.53, 2.55, 4.09]], "Ga": [[1.95, 4.93, 5.02], [9.71, 8.64, 8.29], [7.25, 8.17, 2.74], [0.22, 1.07, 0.79], [1.18, 2.8, 7.54], [5.57, 3.32, 6.1], [4.59, 4.93, 0.3], [3.9, 3.66, 3.48], [5.26, 0.02, 10.05]], "In": [[5.06, 6.86, 4.63], [4.33, 7.94, 1.51], [7.29, 4.45, 3.88], [4.9, 8.05, 8.73], [8.67, 2.65, 6.62], [2.9, 2.44, 10.61], [7.36, 6.23, 0.15], [10.48, 4.35, 9.73], [8.66, 0.88, 3.05]], "O": [[8.03, 9.31, 3.96], [10.39, 7.89, 2.24], [6.62, 0.66, 2.74], [5.85, 5.11, 5.44], [10.54, 7.92, 10.09], [6.88, 6.56, 3.51], [9.7, 10.43, 1.56], [0.21, 4.02, 5.16], [7.97, 2.85, 2.18], [3.87, 6.32, 9.78], [2.46, 4.09, 6.72], [3.21, 7.95, 4.39], [5.57, 3.61, 2.82], [0.49, 4.49, 1.14], [5.53, 6.26, 1.2], [2.81, 8.63, 9.21], [9.17, 9.32, 6.51], [1.07, 6.07, 3.46], [5.46, 2.06, 7.56], [3.85, 0.33, 3.68], [5.6, 4.63, 7.8], [4.13, 2.69, 5.1], [9.44, 6.98, 4.88], [1.89, 1.4, 1.52], [5.5, 0.15, 5.56], [9.62, 2.2, 10.58], [0.82, 9.26, 7.48], [7.86, 0.73, 7.41], [2.38, 6.79, 1.42], [1.45, 5.74, 8.96], [9.17, 6.9, 7.74], [3.25, 9.8, 6.71], [3.85, 6.96, 7.07], [7.11, 2.74, 5.21], [3.55, 5.39, 4.08], [5.48, 8.77, 3.11], [3.29, 4.18, 1.38], [6.66, 6.86, 8.91], [7.78, 3.03, 8.6], [6.7, 1.16, 10.36], [10.31, 4.07, 7.67], [8.3, 4.84, 6.17], [0.78, 0.05, 9.97], [1.45, 1.19, 4.9], [6.09, 3.79, 0.04], [10.32, 2.34, 2.54], [2.68, 9.33, 1.85], [1.36, 2.96, 9.38], [9.58, 1.39, 4.84], [1.99, 3.56, 3.46], [4.04, 3.71, 9.38], [1.31, 6.41, 6.14], [5.64, 9.94, 8.33], [10.39, 1.46, 7.37], [3.62, 0.7, 9.62], [5.26, 8.96, 0.06], [6.74, 7.68, 6.05], [4.47, 1.29, 1.23], [8.02, 8.01, 1.09], [9.1, 5.01, 2.93], [8.81, 4.84, 0.21], [0.94, 9.1, 4.8], [2.43, 1.43, 7.33], [8.87, 9.74, 9.59]], "Sn": [[8.49, 1.14, 9.28], [1.78, 7.25, 10.16], [6.23, 2.27, 1.47], [3.34, 5.19, 8.13], [10.1, 5.66, 6.42], [6.98, 6.0, 7.12], [2.16, 10.47, 8.6], [2.26, 8.16, 6.2], [10.61, 10.63, 5.92], [3.38, 0.89, 5.6], [1.59, 8.14, 3.09]]}}, "density": {"method": "The volume that VASP's r²SCAN+rVV10 gave after the learned potential's quench.", "known_error": "It was 4% from the measured density (root mean square) in 45 oxide glasses and dense films.", "g_per_cm3": 5.88}, "thermal_conductivity": {"method": "Calculated by the harmonic theory of Allen and Feldman, in r²SCAN+rVV10 without spin, by our plane-wave PAW DFT code. That relaxed the cell's atoms again at its volume, to 0.003 eV/Å, and found its force constants by perturbation theory, at 500 eV and Γ. They were interpolated to 4×4×4 wavevectors, with the long-ranged forces of the Born charges. A mode's diffusivity sums its couplings to the others by the heat flux, and we gave that sum's delta function a Gaussian's standard deviation of 1.2 meV, which is four spacings of the lower half of the modes. The modes have Bose–Einstein statistics, and the structure is frozen at every temperature. Anharmonicity, the long free paths of sound waves, any electrons' heat and a film's interfaces are left out.", "known_error": "It usually reads low, and it failed its check on films. For about 55 bulk oxide glasses at room temperature, it gave a median 0.8 of the measured value, and 0.65 to 1.1 for eight in ten. About a quarter of those were measured as diffusivities, which we multiplied by our own heat capacities. For 19 oxide and nitride films the median was 0.8 too, but that range was 0.5 to 1.6, and it predicted the changes between one laboratory's films no better than assuming none. In–Zn and In–Ga–Zn oxides read 0.45 to 0.75, and no oxide of Hf or Zr could be checked. Other temperatures are nearly unchecked, and the cold values can be much lower still, as Si₃N₄'s was at 100 K.", "at_300_k_w_per_m_k": 0.869, "along_x_y_and_z_at_300_k_w_per_m_k": [0.875, 0.884, 0.847], "by_temperature_w_per_m_k": {"100 K": 0.433, "150 K": 0.603, "200 K": 0.723, "250 K": 0.808, "300 K": 0.869, "400 K": 0.944, "500 K": 0.986, "600 K": 1.01}}, "dielectric_response": {"method": "Perturbation theory in r²SCAN+rVV10 by our DFT code, on a shifted 2×2×2 mesh, with the ions' part from the harmonic modes at Γ. One soft mode can dominate that part in a cell.", "known_error": "These weren't themselves checked against measurements. In 356 oxide cells both constants were a median 2% above those of a method in VASP, whose static constant erred by about 25% against measured oxides. That one was 1.6 to 1.8 times too high for five of nine films with much La or Zr, and only 0.4 to 0.6 of the four highest measured constants, those of Nb₂O₅, SrTa₂O₆, LaLuO₃ and a bismuth borate.", "electronic_dielectric_constant": 3.95, "static_dielectric_constant": 14.0, "mean_born_charges_e": {"Al": 2.97, "Ga": 3.0, "In": 3.33, "O": -2.04, "Sn": 3.99}}, "run_times": ["r²SCAN+rVV10 relaxation, perturbation theory with a field and Allen–Feldman sums in our DFT code (103 atoms): 588 s on 16 vCPUs (AMD EPYC)."]}